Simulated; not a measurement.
{"formula": "Ga2GeSe", "space_group": "I-42d", "property": "point defect", "of": {"defect": "Ge on Ga's site"}, "method": {"name": "HSE06 supercell at one k-point, with the atoms held where r²SCAN left them after a search in PBEsol, and corrected for its size", "program": "VASP 6.6.1, with our DFT code for the band gap and the permittivities, and pydefect 0.10.1 for the correction", "known_error": "This sort of defect wasn't checked systematically, but donors' levels deeper than 0.1 eV were 0.3 eV from measured ones on average, and anion vacancies' 0.5 eV."}, "notes": ["Charges from +1 to −1 were calculated, in a supercell of 48 atoms whose images lie 10.7 Å apart. There, at one mean-value k-point, away from Γ, VASP relaxed nine defect structures with PBEsol, and then, with r²SCAN, the best at each charge that the defect held. A relaxation stops, often at its first step in the second functional, once it is predicted to gain under 4 meV more in the first or 8 meV in the second, and that gain is counted. One that runs out of steps may have up to 50 meV left. The size correction (after Kumagai and Oba) uses a static permittivity of 15.5 to 16.4 by axis.", "Only the nearest neighbours are listed, so longer bonds may be left out.", "A shallow level's depth isn't the hybrid's own, since the model takes its mass and permittivity from the study in r²SCAN."], "structure": {"cell": {"a": 5.728, "c": 11.579}, "sites": [["Ga", "8d", 0.2283, 0.25, 0.125], ["Ge", "4a", 0, 0, 0], ["Se", "4b", 0, 0, 0.5]], "relaxed_in": "r²SCAN", "starting_structure": "a calculated one from the Alexandria database"}, "values": {"host_band_gap_eV": 1.2, "stable_charges": [1, 0], "transition_levels": [{"charges": "+1/0", "above_valence_band_eV": 1.2, "below_conduction_band_eV": 0.0, "kind": "shallow donor"}]}, "ground_state": {"method": "r²SCAN", "program": "our DFT code", "energy_above_hull_meV_per_atom": 0, "magnetic_order": "none"}, "notes_on_the_results": {"notes": ["VASP then ran HSE06 on three of the defect's structures and on the perfect cell, with the atoms held. Those are the states that were stable in r²SCAN or might become so, and the hybrid hasn't tested any other charge. The valence-band top is the perfect cell's highest level, moved by r²SCAN's step from its k-point to the true top, and the gap of 1.2 eV is HSE06's by our DFT code.", "As the Fermi level rises through the gap, the defect's charge goes from +1 to 0. (+1/0) is shallow: no deeper state of its electron was found, and a hydrogen-like model with a calculated band mass of 0.076 free-electron masses binds it by under 0.01 eV. No negative state was found to be stable in the gap (though the crossing (+1/−1) lies only 0.12 eV inside the conduction band).", "Counting from the valence-band top, the study from r²SCAN's energies, in the same gap, has (+1/0) at 1.14 eV.", "At a charge of +1, it has 2 Ge at 2.45 Å and 2 Se at 2.54 Å, where Ga had 2 Ge at 2.42 Å and 2 Se at 2.56 Å.", "The remaining notes are on the crystal's structure and ground state.", "At its size, the gap in r²SCAN is typically 20 to 40% too narrow, by our tests, and can be under half the real one."]}, "run_times": {"this_property": ["Our DFT code, r²SCAN single point (8 atoms, 75 k-points): 15 s on 4 vCPUs (Intel Xeon).", "Our DFT code, HSE06 single point with band energies (8 atoms, 75 k-points, bands at 1 k-point): 26 s on 16 vCPUs (AMD EPYC).", "Our DFT code, r²SCAN single point with band energies (8 atoms, 5×5×5 k-mesh, bands at 4 k-points): 10 s on 4 vCPUs (AMD EPYC).", "Our DFT code, r²SCAN DFPT Γ-point phonons, permittivity and Born charges with their ground state (8 atoms, 147 k-points, further k-points of its own for the field's response): 79 s on 16 vCPUs (AMD EPYC).", "pydefect, finite-size charge corrections, 13 runs: 2 to 3 s each on 4 vCPUs, summing to 31 s.", "Its runs, timed or not, include those on the perfect crystal, and the semilocal search for the defect's structures."]}}